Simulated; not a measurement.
{"formula": "Pb2O3", "space_group": "P2_1/c", "property": "the gap in a hybrid made for molecules, with unscreened exchange at long range", "method": {"name": "a long-range corrected hybrid, starting from the crystal as relaxed in r²SCAN", "program": "dft", "settings": {"hybrid": "CAM-B3LYP"}, "run_in": "CAM-B3LYP", "as_run": ["The DFT code calculated the crystal as relaxed in r²SCAN, with no atom moved, in CAM-B3LYP, which has 19% exact exchange at short range and 65% at long range, with parameters fitted to molecules."], "in_general": "CAM-B3LYP (Yanai et al., 2004) and LC-ωPBE (Vydrov and Scuseria, 2006) lack a crystal's screening. Spin–orbit coupling and zero-point motion are left out. Allowing for those, in our tests CAM-B3LYP's gaps were 1 to 3 eV too wide in semiconductors and main-group oxides, and LC-ωPBE's 4 to 5, reaching 5 and 7 with partly filled d shells. CAM-B3LYP was within about 1 eV in alkali halides and alkaline-earth fluorides. The DFT code gives the levels and the moments. Our own scripts find the band edges, taking levels between the k-mesh's points from a like hybrid of shorter range.", "caveats": ["Spin–orbit coupling, which is left out, may narrow this gap. In our tests on 186 insulators with lead, pooled over methods from PBE and r²SCAN to hybrids and G₀W₀, it took 0.3 eV off the gap in the median, and up to 1.4."]}, "notes": ["The DFT code calculated the crystal as relaxed in r²SCAN, with no atom moved, in CAM-B3LYP, which has 19% exact exchange at short range and 65% at long range, with parameters fitted to molecules."], "structure": {"cell": {"a": 7.601, "b": 5.673, "c": 7.879, "beta": 113.02}, "sites": [["Pb", "4e", 0.0871, 0.2457, 0.1165], ["Pb", "4e", 0.3876, 0.7423, 0.8499], ["O", "4e", 0.0629, 0.0697, 0.3584], ["O", "4e", 0.1907, 0.5899, 0.551], ["O", "4e", 0.3677, 0.1272, 0.7621]], "relaxed_in": "r²SCAN", "starting_structure": "a calculated one from the Materials Project"}, "values": {"band_gap_by_CAM-B3LYP_in_eV": 4.64}, "notes_on_the_results": {"notes": ["Band gap (CAM-B3LYP): 4.64 eV, indirect, from a point near k = (0, 0.2, 0) to the zone-boundary point k = (0.5, 0, 0). The least direct gap is 4.85 eV, at the zone-boundary point k = (0.5, 0, 0). Spin–orbit coupling, which is left out, may narrow this gap. In our tests on 186 insulators with lead, pooled over methods from PBE and r²SCAN to hybrids and G₀W₀, it took 0.3 eV off the gap in the median, and up to 1.4. r²SCAN's own gap is 1.41 eV, and its least direct gap is 1.53 eV. Here k is in the reciprocal axes of the conventional cell."]}, "run_times": {"this_calculation": ["CAM-B3LYP single point (20 atoms, 75 k-points): 3.5 min on 16 vCPUs (AMD EPYC).", "The DFT code, double-range-separated hybrid single point with band energies (20 atoms, 75 k-points, bands at 8 k-points): 9.3 min on 16 vCPUs (Intel Xeon).", "Together these used 3.4 vCPU-hours."]}}